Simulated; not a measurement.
{"formula": "FeSn3(PO4)6", "space_group": "R3", "property": "band gap", "method": {"name": "HSE06, without phonons or spin–orbit coupling, but for the values that name the coupling", "program": "dft", "known_error": "In our tests on 44 magnetic insulators of 3d metals, HSE06 missed the measured gap, mostly an edge of absorption, by 0.7 eV on average, and was usually too wide."}, "notes": ["The least direct gap is taken within one spin.", "HSE06's band edges were sought on its k-mesh, at points where the ground state's bands lie at or near their edges, and where its own levels pointed to a narrower gap. So a place that symmetry doesn't fix is usually taken from those bands, and is only rough.", "HSE06 can hold up moments and open a false gap in a compound that is really a metal, as many with one d electron or a mixed valence are.", "That is with the moments along c, and is only an estimate, since a magnet's band edges may be other states in the two methods.", "Coordinates of k are in the reciprocal axes of the conventional cell.", "The remaining notes are on the crystal's structure and ground state.", "r²SCAN+U can choose the wrong magnetic order, or give one to a crystal that really has none."], "caution": "The crystal's structure or ground state is in some doubt; see the notes after the results.", "values": {"band_gap_eV": 1.02, "gap_type": "indirect", "valence_top_at": "zone-boundary point k = (0, 0, 1.5)", "conduction_bottom_at": "Γ", "least_direct_gap_eV": 1.1, "least_direct_gap_at": "near k = (0.08, 0, 1.23)", "band_gap_with_spin_orbit_eV": 1.02, "sizes_of_the_largest_moments_within_atomic_spheres_μB": {"Fe": 4.06, "O": 0.37}}, "structure": {"cell": {"a": 8.572, "c": 22.273}, "sites": [["Fe", "3a", 0, 0, -0.0005], ["Sn", "3a", 0, 0, 0.2149], ["Sn", "3a", 0, 0, 0.4967], ["Sn", "3a", 0, 0, 0.71], ["P", "9b", -0.0009, 0.2896, 0.1058], ["P", "9b", -0.0013, 0.7118, 0.6062], ["O", "9b", -0.0278, 0.7959, 0.2673], ["O", "9b", 0.0421, 0.2084, 0.0506], ["O", "9b", 0.0774, 0.2181, 0.7635], ["O", "9b", 0.0076, 0.8083, 0.5479], ["O", "9b", 0.1788, 0.7326, 0.3257], ["O", "9b", 0.1376, 0.4745, 0.8295], ["O", "9b", 0.1356, 0.4896, 0.1085], ["O", "9b", 0.1901, 0.7478, 0.6201]], "relaxed_in": "r²SCAN+U (U = 2.5 eV on Fe)", "starting_structure": "a calculated one from the Materials Project"}, "ground_state": {"method": "r²SCAN+U", "program": "dft", "energy_above_hull_meV_per_atom": 102, "band_gap_eV": 0.27, "band_gap_with_spin_orbit_eV": 0.27, "magnetic_order": "ferromagnetic"}, "notes_on_the_results": {"notes": ["Both edges belong to the minority spin.", "Spin–orbit coupling doesn't change the gap in r²SCAN+U on this structure, and so is taken not to change HSE06's.", "The coupling changes the ground state's gap by at most a third, and on average narrows its direct gaps by under a third of the least one, so the bands are taken not to be inverted by it.", "The remaining notes are on the crystal's structure and ground state.", "The crystal's relaxation moved far from the starting structure."]}, "run_times": {"this_property": ["HSE06 single point with band energies, 3 runs (34 atoms, 16 k-points, spin-polarised): from 2.2 min (bands at 3 k-points) to 2.9 min (bands at 7 k-points) on 16 vCPUs (AMD EPYC), summing to 7.4 min."]}}